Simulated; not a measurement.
{"fragment": "cyclo[CH(SiH3)CHCHCHCH]", "formula": "SiC5H8", "face": "TiSi(210)", "about": "Part of a network of reactions for the thermal atomic layer deposition of TiSi on itself. The slab was cut from the crystal at rev-vdW-DF2's lattice (a = 6.520, b = 3.632, c = 4.994 Å), and is 8.2 Å thick, with its lowest 56% of atoms held and Si outermost. In rev-vdW-DF2 it had the lowest surface energy of 38 endings of 9 low-index faces that aren't polar, each in its smallest cell, at chemical potentials midway between those of the film's equilibria with its two neighbouring solids. In rev-vdW-DF2's tests of this slab with Cl, CO and an adatom, a finer k-mesh than the energies' moved an energy of adsorption by up to 0.005 eV (0.3%), a wider cell (where the site was the same) by 0.006 eV (0.4%), and more held layers by 0.03 eV (1.6%), where the percentages are of those energies' mean size.", "method": "Plane-wave PAW DFT. rev-vdW-DF2 made the structures and vibrations, from starts that learned potentials proposed, and r²SCAN+rVV10, optB88-vdW and RPBE are single points on those structures. optB88-vdW is close kin to rev-vdW-DF2, so their agreement shows little, and RPBE has no dispersion, so it binds large fragments too weakly. A star marks what is adsorbed. Each fragment is alone in its cell on a clean face, where a film that grows is crowded and rough. Energies are electronic, with no zero-point energy unless they say so. The slab is Ti32Si32, with its lowest 36 atoms held, in a cell of 0.97 nm² by 25 Å, with a dipole correction. Its k-mesh is 2×2 shifted for structures and 3×3 shifted for energies, which are extrapolated from a Gaussian smearing of 0.2 eV. Each energy had a search for lower electronic states. rev-vdW-DF2's also tested for a magnet, and the other methods have spin only where it found one. Free molecules and solids were relaxed in rev-vdW-DF2 too, in cells and meshes of their own, and each method has one cutoff for them and the slab. Atoms count as bonded within 1.22 times the sum of their covalent radii plus 0.1 Å, and hollows of different stacking aren't told apart. Wavenumbers are with the slab held still, so by the reduced mass the stretch of a bond to one of its atoms is too low, by up to about half where that atom is much the lighter.", "search": "The learned potential PET-MAD relaxed 112 starts, which were made by bringing the free molecule down onto the face, and as that could put its centre on the slab, 72 more that were docked. It then tried 96 changes to the lowest. Another learned potential relaxed 144 more starts. DFT relaxed 5 of the proposed structures.", "known_errors": ["Against 9 binding energies of H, O and small molecules on Ru, Rh and Ir, derived from measurements, the mean absolute error was 0.33 eV (29% of the mean size) in rev-vdW-DF2, 0.49 (43%) in r²SCAN+rVV10, 0.33 (29%) in optB88-vdW and 0.29 (25%) in RPBE. In rev-vdW-DF2, all of them were too strong. RPBE's error is mostly that of NH₃ and two alkanes, which it binds too weakly or not at all. In rev-vdW-DF2, 7 differences between them of over 0.2 eV (0.61 on average) were 25% off, and 100% had the right sign. So rev-vdW-DF2 missed our pass mark (0.2 eV and 25%, with differences under 50% off and 85% right in sign). Trends between faces are barely tested. No measured case had a halogen, a precursor or a large ligand, or was on Mo or a compound.", "A random 75 early fragments were searched again, about three times as hard and from another seed. In rev-vdW-DF2 that found a state over 0.1 eV lower (3% of a mean formation energy) in 6 of them, by at most 0.8 eV. The larger ones among them had had about 50 to 65 starts on PET-MAD, where later ones have 112."], "adsorption_energy_eV": {"reaction": "cyclo[CH(SiH3)CHCHCHCH](g) → cyclo[CH(SiH3)CHCHCHCH]*", "rev-vdW-DF2": -1.71, "r²SCAN+rVV10": -1.77, "optB88-vdW": -1.63, "RPBE": -0.34, "range": "1.43 eV, 105% of their mean size (0.14 eV without RPBE)", "signs": "agree"}, "formation_energy_eV": {"reaction": "SiH4(g) + 5 CH4(g) → cyclo[CH(SiH3)CHCHCHCH]* + 8 H2(g)", "rev-vdW-DF2": 4.28, "r²SCAN+rVV10": 4.99, "optB88-vdW": 4.34, "RPBE": 6.33, "range": "2.05 eV, 41% of their mean size (0.71 eV without RPBE)", "signs": "agree"}, "desorption": {"about": "Whole, by detailed balance with an ideal gas, assuming that every collision sticks with no barrier, on 15 sites a nm². It may react sooner. The adsorbate's atoms vibrate harmonically on a rigid slab, with imaginary modes and those under 50 cm⁻¹ raised to that, which understates the entropy of what is loosely bound.", "°C": [200, 300, 400], "rev-vdW-DF2_zero_point_change_on_adsorbing_eV": -0.0, "free_energy_of_adsorption_at_10_Pa_eV": {"rev-vdW-DF2": [-0.3, -0.01, 0.29], "r²SCAN+rVV10": [-0.36, -0.07, 0.22], "optB88-vdW": [-0.22, 0.08, 0.37]}, "log10_rate_constant_per_s": {"rev-vdW-DF2": [0.7, 3.8, 6.0], "r²SCAN+rVV10": [0.1, 3.3, 5.5], "optB88-vdW": [1.6, 4.6, 6.6], "range": [1.5, 1.3, 1.1]}, "unbound_at_this_structure_or_too_weakly_bound_for_a_rate_in": ["RPBE"]}, "in_rev-vdW-DF2": {"bonded": "Si to 1 Si and 2 Ti; H to 1 Ti (×2); C to 1 Ti", "bonds_to_the_slab_Å": {"Si1–Ti(s)": [2.65, 2.72], "Si1–Si(s)": [2.7], "H2–Ti(s)": [1.84], "H4–Ti(s)": [1.9], "C11–Ti(s)": [2.59]}, "own_bonds_Å": {"Si1–H2": 1.64, "Si1–H3": 1.5, "Si1–H4": 1.64, "Si1–C5": 1.99, "C5–C7": 1.48, "C7–C9": 1.36, "C9–C11": 1.45, "C5–C13": 1.48, "C11–C13": 1.39}, "bader_charge_e": -0.59, "bader_charges_e": {"Si1": 1.97, "C5": -0.53, "C7": -0.05, "C9": -0.03, "C11": -0.17, "C13": -0.11}, "work_function_eV": {"clean": 4.59, "with_it": 4.27}, "d_band_centre_of_the_bonded_atoms_when_clean_eV": 1.03, "largest_move_of_a_slab_atom_Å": 0.17, "wavenumbers_cm-1": "74 86 107 128 182 193 232 281 391 430 541 561 650 714 734 752 794 798 809 854 896 903 951 982 1020 1052 1094 1208 1250 1264 1309 1359 1400 1416 1480 1511 2094 2975 3049 3114 3129 3134", "poses_and_their_eV_above_it_on_the_structures_mesh": [["Si to 1 Si and 2 Ti; H to 1 Ti (×2); C to 1 Ti", 0.0], ["Si to 1 Si and 2 Ti; H to 1 Ti (×2); C to 1 Ti", 0.06], ["Si to 1 Si and 2 Ti; H to 1 Ti (×2)", 0.06], ["Si to 1 Si and 2 Ti; H to 1 Ti (×2); C to 1 Si and 1 Ti; C to 1 Ti", 0.07]], "structure_Å": "Si1 0.00 0.00 1.62; H2 0.33 1.51 1.08; H3 1.11 -0.18 2.62; H4 -0.49 -1.56 1.53; C5 -1.40 0.66 2.86; H6 -1.56 -0.22 3.52; C7 -0.74 1.85 3.46; H8 0.20 1.82 4.00; C9 -1.42 2.97 3.09; H10 -1.14 4.00 3.30; C11 -2.61 2.58 2.35; H12 -3.44 3.25 2.09; C13 -2.63 1.20 2.24; H14 -3.47 0.59 1.94; Ti(s) 0.33 1.18 -0.73; Ti(s) -0.27 -1.88 -0.33; Si(s) 1.98 -0.72 -0.07; Ti(s) -2.56 2.51 -0.24"}, "run_times": ["a search for a fragment's poses with the learned potential PET-MAD (78 atoms): 750 s on 16 vCPUs (AMD EPYC).", "relaxations with a learned potential, and not DFT (78 atoms): 24 s on one shared H100.", "rev-vdW-DF2 relaxation of a slab, 6 runs (64 to 78 atoms): 52 to 268 s each on 16 vCPUs (AMD EPYC, Intel Xeon).", "rev-vdW-DF2 single point on a slab, with a search for lower electronic states, 3 runs (64 to 78 atoms): 60 to 245 s each on 16 vCPUs (AMD EPYC, Intel Xeon).", "r²SCAN+rVV10 single point on a slab, with a search for lower electronic states, 2 runs (64 to 78 atoms): 117 to 346 s each on 16 vCPUs (Intel Xeon).", "optB88-vdW single point on a slab, with a search for lower electronic states, 2 runs (64 to 78 atoms): 38 to 72 s each on 16 vCPUs (AMD EPYC, Intel Xeon).", "RPBE single point on a slab, with a search for lower electronic states, 2 runs (64 to 78 atoms): 32 to 45 s each on 16 vCPUs (Intel Xeon).", "rev-vdW-DF2 force constants of an adsorbate by finite differences in the DFT code, 3 runs (78 atoms): 316 to 873 s each on 16 vCPUs (AMD EPYC, Intel Xeon)."]}